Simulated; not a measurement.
{"formula": "Sr2La2CoW2O12", "space_group": "R-3m", "property": "vacancy", "of": {"defect": "Sr vacancy", "charge": 0}, "method": {"name": "r²SCAN+U (U = 2.3 eV on Co and 3 eV on W) supercell, relaxed in a fixed cell", "program": "dft", "known_error": ""}, "notes": ["Only the neutral defect was calculated, though in a crystal with a gap a charged one may cost less.", "The values leave out spin–orbit coupling.", "The remaining notes are on the crystal's structure and ground state.", "In our tests on oxides, the gap in r²SCAN with a U missed measured ones by 0.5 eV on average, and was about as often too wide as too narrow.", "r²SCAN+U can choose the wrong magnetic order, or give one to a crystal that really has none."], "caution": "Some of these results are doubtful; see the notes after them.", "values": {"formation_energy_with_its_atom_put_in_its_element_eV": null, "element_as": null, "change_of_net_moment_muB": null}, "structure": {"cell": {"a": 5.587, "c": 26.792}, "sites": [["Sr", "6c", 0, 0, 0.1356], ["La", "6c", 0, 0, 0.2923], ["Co", "3a", 0, 0, 0], ["W", "6c", 0, 0, 0.4222], ["O", "18h", 0.1558, 0.8442, 0.6261], ["O", "18h", 0.165, 0.835, 0.212]], "relaxed_in": "r²SCAN+U (U = 2.3 eV on Co and 3 eV on W)", "starting_structure": "a calculated one from the Open Quantum Materials Database"}, "ground_state": {"method": "r²SCAN+U", "program": "dft", "energy_above_hull_meV_per_atom": 37, "magnetic_order": "ferromagnetic", "kind_of_order_is_decided_in_this_method": false}, "notes_on_the_results": {"notes": ["Those differ slightly, which adds to the error of any difference between the runs, and can by itself fail a check.", "Its energy isn't settled. The crystal itself has a lower form, into which the defect lets it relax. With the atom put back, the supercell of 76 atoms relaxes to 38 meV per atom under the crystal, or 2.88 eV in all. There O has moved furthest, by 0.37 Å, and to within 0.1 Å the space group is R-3. In a supercell of 76 atoms that repeats every 11.0 Å, the calculation gave 7.05 eV for the vacancy, against fcc Sr (space group Fm-3m, ferromagnetic in r²SCAN, unlike the real metal; the moments lower that metal by about 8 meV per Sr atom). The vacancy is set against the supercell relaxed without it, which lies 2.88 eV under the undistorted crystal. The cell's net moment changed by +2.00 μB. A lone vacancy's energy in this crystal may be very different, so nothing here counts as a value. A learned potential (PET-OMat) finds the crystal itself ready to distort, as DFT does, so DFT started from the undistorted crystal. There was no general search for other minima, and one may be lower. Two further starting structures for DFT had a new bond between two of the vacancy's anions. One of those gave the lowest form, though those anions moved apart again. Its lead over the other forms may include the crystal's own gain.", "The remaining notes are on the crystal's structure and ground state.", "The magnetic order is undecided, since the lowest states are too close to rank with confidence."]}, "run_times": {"this_property": ["The learned potential PET-OMat, relaxations of a supercell with a vacancy (75 atoms, 1 defect position): 71 s on 16 vCPUs (Intel Xeon).", "r²SCAN+U relaxation in a fixed cell, 9 runs (9 k-points, spin-polarised): from 3.8 min (76 atoms, 6 steps) to 28 min (75 atoms, 21 steps) on 16 vCPUs (Intel Xeon), summing to 1.9 h.", "r²SCAN+U relaxation in a fixed cell (75 atoms, 9 k-points, spin-polarised, 11 steps): 12 min on 16 vCPUs (Intel Xeon).", "r²SCAN+U single point (19 atoms, 36 k-points, spin-polarised): 11 s on 4 vCPUs (AMD EPYC).", "r²SCAN+U single point (19 atoms, 64 k-points, spin-polarised): 47 s on 4 vCPUs (AMD EPYC 7R43).", "r²SCAN+U single point, 2 runs (16 k-points, spin-polarised): 2.6 min (76 atoms) and 3.0 min (75 atoms) on 16 vCPUs (Intel Xeon).", "Together these used 36 vCPU-hours.", "Its runs, timed or not, include those on the perfect crystal, but not any shared ones behind its element's energy."]}}